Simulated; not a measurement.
{"formula": "RbGa3S5", "space_group": "P2_1/c", "property": "orbital make-up of the electronic states", "method": {"name": "r²SCAN+rVV10, with Löwdin's projections of the states", "program": "our DFT code", "known_error": "In our tests on 61 crystals, our DFT code and VASP agreed within 0.05 eV on a centre and 1 point on a share nine times in ten, but another choice of orbitals often changes a share by 10 to 60% of itself, and typically moves a centre by 0.1 eV, or by 0.3 for an early metal's d and 0.7 for a metal's p."}, "notes": ["Our DFT code projects the states on free atoms' orbitals, made orthogonal by Löwdin's method, and our own script averages over energy, so counts and shares are approximate.", "A shell's centre is the mean energy of the middle 80% of its filled states, over all its element's atoms, and its marks are the means around their 10% and 90% points. Its count includes its share of the bonds, so a formally empty shell has one too.", "Energies are from the valence-band top, and states are counted down to −17 eV. A shell may have gaps between its marks, so its centre is a mean and needn't be a level. Weight in a distant band can pull a mark far out, and the centre too.", "The shares of the highest filled and the lowest empty state are means over any states that are degenerate with them. Those within 0.3 eV can differ, since a flatter band nearby can outweigh that state.", "The rest of the states lies in shells that aren't named, such as most elements' outer s, or in no orbital, as between the atoms. At the lowest empty state it is so large that the named shells are a poor description. Most metals' empty p shells aren't projected on, so their neighbours' counts and shares take in part of that weight.", "These states are calculated without spin–orbit coupling, which would split Rb 4p.", "The remaining notes are on the crystal's structure and ground state.", "The gap in r²SCAN+rVV10 is typically 20 to 30% too narrow, by our tests."], "values": {"filled_shells": {"Rb 4p": {"electrons_per_atom": 6.0, "centre_eV": -9.91, "lower_mark_eV": -10.0, "upper_mark_eV": -9.8}, "Ga 4s": {"electrons_per_atom": 0.9, "centre_eV": -7.13, "lower_mark_eV": -13.1, "upper_mark_eV": -3.9}, "Ga 4p": {"electrons_per_atom": 1.7, "centre_eV": null, "lower_mark_eV": null, "upper_mark_eV": -1.5}, "S 3p": {"electrons_per_atom": 4.7, "centre_eV": -1.95, "lower_mark_eV": -5.1, "upper_mark_eV": -0.4}}, "shares_within_0.3_eV_of_the_valence_band_top_percent": {"S 3p": 96, "Ga 4p": 1, "the rest": 3}, "shares_within_0.3_eV_of_the_conduction_band_bottom_percent": {"Ga 4s": 33, "S 3p": 20, "Ga 4p": 16, "the rest": 31}, "shares_of_the_highest_filled_state_percent": {"S 3p": 96, "Ga 4p": 1, "the rest": 3}, "shares_of_the_lowest_empty_state_percent": {"Ga 4s": 32, "S 3p": 14, "Ga 4p": 11, "the rest": 43}}, "structure": {"cell": {"a": 7.129, "b": 12.661, "c": 10.056, "beta": 101.97}, "sites": [["Rb", "4e", 0.1598, 0.1093, 0.4071], ["Ga", "4e", 0.2043, 0.0833, 0.8994], ["Ga", "4e", 0.2854, 0.666, 0.6243], ["Ga", "4e", 0.442, 0.6011, 0.2994], ["S", "4e", 0.057, 0.6405, 0.7461], ["S", "4e", 0.1868, 0.5999, 0.4079], ["S", "4e", 0.2814, 0.17, 0.0949], ["S", "4e", 0.3461, 0.6624, 0.0876], ["S", "4e", 0.4372, 0.0821, 0.7636]], "relaxed_in": "r²SCAN+rVV10", "starting_structure": "a calculated one from the Materials Project"}, "ground_state": {"method": "r²SCAN+rVV10", "program": "our DFT code", "energy_above_hull_meV_per_atom": 0, "magnetic_order": "none"}, "notes_on_the_results": {"notes": ["Part of Ga 4p lies far down, among the s bands, which pull its lower mark down to −12.6 eV, and can pull its centre too, which comes out at −5.69 eV, so neither is given as a value.", "The highest energy at which Rb 4p holds most of the states is −9.81 eV, and the next band begins 3.05 eV above that."]}, "run_times": {"this_property": ["Our DFT code, r²SCAN+rVV10 single point with density of states (36 atoms, 36 k-points, 240-point k-mesh for the density of states): 4.9 min on 16 vCPUs (AMD EPYC)."]}}